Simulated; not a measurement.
{"formula": "SrNbF7", "space_group": "P2_1/m", "property": "orbital make-up of the electronic states", "method": {"name": "r²SCAN, with Löwdin's projections of the states", "program": "our DFT code", "known_error": "In our tests on 61 crystals, our DFT code and VASP agreed within 0.05 eV on a centre and 1 point on a share nine times in ten, but another choice of orbitals often changes a share by 10 to 60% of itself, and typically moves a centre by 0.1 eV, or by 0.3 for an early metal's d and 0.7 for a metal's p."}, "notes": ["Our DFT code projects the states on free atoms' orbitals, made orthogonal by Löwdin's method, and our own script averages over energy, so counts and shares are approximate.", "A shell's centre is the mean energy of the middle 80% of its filled states, over all its element's atoms, and its marks are the means around their 10% and 90% points. Its count includes its share of the bonds, so a formally empty shell has one too.", "What a shell has below the lowest energy that is counted, as in the 2s bands of N, O and F, is left out, so its count can be short.", "Energies are from the valence-band top, and states are counted down to −12 eV. A shell may have gaps between its marks, so its centre is a mean and needn't be a level. Weight in a distant band can pull a mark far out, and the centre too.", "The shares of the highest filled and the lowest empty state are means over any states that are degenerate with them. Those within 0.3 eV can differ, since a flatter band nearby can outweigh that state.", "The rest of the states lies in shells that aren't named, such as most elements' outer s, or in no orbital, as between the atoms. Most metals' empty p shells aren't projected on, so their neighbours' counts and shares take in part of that weight.", "The empty d shell of Sr is projected on for the shares, and not for the counts.", "The d shell of Sr is wide enough to take in part of the neighbours' states, so its weight in the filled states can be too high.", "The remaining notes are on the crystal's structure and ground state.", "The gap of a halide in r²SCAN is typically 25 to 35% too narrow, by our tests."], "values": {"filled_shells": {"Nb 4d": {"electrons_per_atom": 2.1, "centre_eV": -3.68, "lower_mark_eV": -4.0, "upper_mark_eV": -2.9}, "F 2p": {"electrons_per_atom": 5.6, "centre_eV": -1.83, "lower_mark_eV": -3.7, "upper_mark_eV": -0.4}}, "shares_within_0.3_eV_of_the_valence_band_top_percent": {"F 2p": 99}, "shares_within_0.3_eV_of_the_conduction_band_bottom_percent": {"Nb 4d": 73, "F 2p": 21, "Sr 4d": 1, "the rest": 5}, "shares_of_the_highest_filled_state_percent": {"F 2p": 100}, "shares_of_the_lowest_empty_state_percent": {"Nb 4d": 74, "F 2p": 19, "Sr 4d": 3, "the rest": 4}}, "structure": {"cell": {"a": 4.872, "b": 7.216, "c": 6.716, "beta": 94.32}, "sites": [["Sr", "2e", 0.0312, 0.25, 0.3193], ["Nb", "2e", 0.4642, 0.25, 0.783], ["F", "2e", 0.1667, 0.25, 0.9546], ["F", "2e", 0.5812, 0.25, 0.5055], ["F", "2e", 0.6491, 0.25, 0.0525], ["F", "4f", 0.1908, 0.0756, 0.6418], ["F", "4f", 0.325, 0.5267, 0.2153]], "relaxed_in": "r²SCAN", "starting_structure": "a calculated one from the Open Quantum Materials Database"}, "ground_state": {"method": "r²SCAN", "program": "our DFT code", "energy_above_hull_meV_per_atom": 0, "magnetic_order": "none"}, "run_times": {"this_property": ["Our DFT code, r²SCAN single point with density of states, 2 runs (18 atoms, 80 k-points, 864-point k-mesh for the density of states): 32 to 33 s each on 16 vCPUs (AMD EPYC).", "Of these, the runs added for the analysis of the shells (methods run: r²SCAN) used 8.5 vCPU-minutes.", "Of these, the runs added for the analysis of the band edges (methods run: r²SCAN) used 8.8 vCPU-minutes.", "A calculation may also rest on runs that weren't added for it."]}}